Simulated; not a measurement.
{"formula": "BiSiSe3", "space_group": "R-3", "property": "effective masses", "method": {"name": "r²SCAN+rVV10 without spin–orbit coupling or phonons, as the bare bands' conductivity masses, averaged over each edge's carriers at 300 K", "program": "The DFT code and BoltzTraP2 26.3.1"}, "notes": ["A carrier's mass is the harmonic mean over directions.", "The distance to the next band is the least at one k-point, among the states within 0.1 eV of the edge.", "Spin–orbit coupling on its heavy atoms can change the masses markedly.", "Coordinates of k are in the reciprocal axes of the conventional cell.", "The remaining notes are on the crystal's structure and ground state.", "The ground state's two gaps alone don't show whether spin–orbit coupling has inverted the bands.", "Without spin–orbit coupling, the gap in r²SCAN+rVV10 of a compound of Pb, Bi or Po can be far wider than the real one, as it is in PbTe and Bi₂Te₃.", "With spin–orbit coupling a gap in r²SCAN+rVV10 is usually too narrow, unless the bands are inverted, so it needn't be nearer the real one than the gap without."], "caution": "Some of these results are doubtful; see the notes after them.", "structure": {"cell": {"a": 6.797, "c": 20.546}, "sites": [["Bi", "6c", 0, 0, 0.167], ["Si", "6c", 0, 0, 0.4442], ["Se", "18f", 0.0017, 0.3206, 0.5908]], "relaxed_in": "r²SCAN+rVV10", "starting_structure": "a guess, made by putting other elements into another crystal's structure, and relaxing or resizing it with learned potentials"}, "values": {"electron_mass_mₑ": 0.21, "electron_masses_by_direction_mₑ": {"in the ab plane": 0.16, "along c": 0.53}, "electron_density_of_states_mass_mₑ": 0.22, "effective_density_of_conduction_states_at_300_K_per_cm3": 2.7e+18, "conduction_bottom_at": "zone-boundary point k = (0, 0, 1.5)", "distance_to_the_next_conduction_band_eV": 1.04, "hole_mass_mₑ": 0.56, "hole_masses_by_direction_mₑ": {"in the ab plane": 0.93, "along c": 0.31}, "hole_density_of_states_mass_mₑ": 0.67, "effective_density_of_valence_states_at_300_K_per_cm3": 1.4e+19, "valence_top_at": "zone-boundary point k = (0, 0, 1.5)", "distance_to_the_next_valence_band_eV": 1.05}, "ground_state": {"method": "r²SCAN+rVV10", "program": "dft", "energy_above_hull_meV_per_atom": 0, "magnetic_order": "none"}, "notes_on_the_results": {"on_the_method": {"known_error": "Spin–orbit coupling takes much of this crystal's gap, so these masses can be far off, which our tests don't cover."}}, "run_times": {"this_property": ["r²SCAN+rVV10 single point with band energies (10 atoms, 50 k-points, bands at 36 k-points): 14 s on 4 vCPUs (AMD EPYC).", "r²SCAN+rVV10 single point with band energies, 5 runs (10 atoms, 50 k-points): from 13 s (bands at 265 k-points) to 20 s (bands at 240 k-points) on 16 vCPUs, summing to 82 s.", "BoltzTraP2, band interpolation and Boltzmann transport (10 atoms, 2 bands, 760 irreducible k-points): 19 s on 4 vCPUs (Intel Xeon).", "Together these used 24 vCPU-minutes."]}}